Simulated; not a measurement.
{"formula": "K8Tl11", "space_group": "R-3c", "property": "electric field gradients and quadrupole couplings", "method": {"name": "r²SCAN", "program": "dft", "known_error": "In our tests on 74 crystals, 83 quadrupole couplings of various elements lay typically 10% from the measured ones, and within 25% four times in five, though small ones can be far off."}, "notes": ["The gradients are for atoms at rest. Vzz is the tensor's principal value of largest size. A coupling is the size of eQVzz/h, for the isotope's tabulated quadrupole moment Q (Stone, IAEA, INDC(NDS)-0833, 2021). A site's number counts its element's sites in the structure's order.", "Spin–orbit coupling is left out, which can move the gradients at and beside Tl. In our tests it moved some heavy elements' by next to nothing, and Bi's in Bi₂Se₃ by over half.", "We haven't compared a gradient at Tl1, Tl2 and Tl3 with measurement, so the known error doesn't cover it."], "caution": "Some of these results are doubtful; see the notes after them.", "structure": {"cell": {"a": 10.074, "c": 51.176}, "sites": [["K", "12c", 0, 0, 0.079], ["K", "36f", 0.0286, 0.2974, 0.1448], ["Tl", "12c", 0, 0, 0.198], ["Tl", "18e", 0.7821, 0, 0.25], ["Tl", "36f", 0.0098, 0.3015, 0.2185]], "relaxed_in": "r²SCAN", "starting_structure": "a calculated one from the Materials Project"}, "values": {"sites": {"K1": {"Vzz_1e21_V_per_m2": 1.79, "asymmetry": 0.0, "Vzz_axis": "along c", "isotope": "39K", "quadrupole_coupling_size_MHz": 2.61, "highest_NQR_line_MHz": 1.3}, "K2": {"Vzz_1e21_V_per_m2": 1.34, "asymmetry": 0.9, "Vzz_axis": "at 78° to its shortest bond (to Tl)", "isotope": "39K", "quadrupole_coupling_size_MHz": 1.96, "highest_NQR_line_MHz": 1.1}, "Tl1": {"Vzz_1e21_V_per_m2": -3.34, "asymmetry": 0.0}, "Tl2": {"Vzz_1e21_V_per_m2": 21.4, "asymmetry": 0.74}, "Tl3": {"Vzz_1e21_V_per_m2": -14.8, "asymmetry": 0.51}}}, "ground_state": {"method": "r²SCAN", "program": "dft", "energy_above_hull_meV_per_atom": 0, "magnetic_order": "none"}, "notes_on_the_results": {"notes": ["At Tl1, Tl2 and Tl3, a coarser mesh of k-points may change the gradient by up to a quarter, or by 0.04 × 10²¹ V/m² where it is small.", "Where the asymmetry is near 1, Vzz's sign and axis say little.", "The remaining notes are on the crystal's structure and ground state.", "Spin–orbit coupling takes the ground state's density of states at the Fermi level from 0.32 to 0.46 per eV per atom."]}, "run_times": {"this_property": ["r²SCAN single point with electric field gradients, 2 runs (38 atoms): 17 s (32 k-points) and 26 s (75 k-points) on 16 vCPUs (AMD EPYC)."]}}